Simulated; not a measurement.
{"material": "LaAl₀.₂₅Lu₀.₇₅O₃/La₀.₅Bi₀.₅Ga₀.₅Y₀.₅O₃ on PbZr₀.₅Sn₀.₅O₃(001)", "family": "junctions of perovskite oxides", "design": {"substrate": "PbZr0.5Sn0.5O3", "face": "001", "first": "LaAl0.25Lu0.75O3", "second": "La0.5Bi0.5Ga0.5Y0.5O3"}, "junction": "LaAl₀.₂₅Lu₀.₇₅O₃/La₀.₅Bi₀.₅Ga₀.₅Y₀.₅O₃ on PbZr₀.₅Sn₀.₅O₃(001)", "structure": "perovskite", "substrate": "PbZr₀.₅Sn₀.₅O₃", "face": "(001)", "method": {"program": "dft", "version": "0.2.0 for most permittivities and relaxations of superlattices", "settings": "PAW at 520 eV. Each layer is relaxed in r²SCAN as a strained bulk crystal. Its band edges are those of a dielectric-dependent hybrid, which is PBE0 with its share of exact exchange set once to the inverse of the layer's electronic permittivity in r²SCAN. r²SCAN adds the shifts from a finer k-mesh and from spin–orbit coupling. The potentials at the atoms of an r²SCAN superlattice line up the two layers, whose middles are held while the interfaces relax, and the barriers are the mean of its two interfaces'."}, "check_against_measurements": {"summary": "The barrier for holes was compared with five measured junctions (Schafranek et al., 2011; Treske et al., 2015; Baniecki et al., 2017; Kim et al., 2019; Hoffmann et al., 2026), which are too few for a verdict. Two of the five are photoemission values that their authors think 0.3 and 0.4 eV too small, and two more junctions were left out since laboratories disagree. Its mean error was 0.58 eV in a value, more than the measured values' mean size of 0.34 eV, and 0.43 eV in a change between two junctions, which beats predicting no change (0.73 eV) only through one of the five. Two barriers calculated as 1.1 eV were measured as 0.16 and 0.30 eV, and one calculated as −0.54 eV as 0.15 eV. HSE06, which hadn't been chosen beforehand, did better on the same five, with 0.37 eV in a value and 0.16 eV in a change. The barrier for electrons did worse than predicting no change, with a mean error of 1.2 eV on six junctions, whose values were derived from valence offsets and gaps, or from tunnelling fits that their authors call underestimates (Kim et al., 2017 and 2019; Cho et al., 2021). Alloys and the gaps are unchecked.", "properties": {"barrier for holes": {"bar": "missed, with too few cases, an error in a change of 0.43 eV, against a bar of 0.35 and 0.73 for predicting no change, and an error in a value of 0.58 eV, against a bar of 0.17", "least_change_taken_as_resolved": "0.75 eV"}}, "failed": {"barrier for electrons": "an error in a change of 0.83 eV, against a bar of 0.13 and 0.27 for predicting no change"}}, "warnings": "An alloy is one small ordered cell, the interfaces are undoped, and the atoms don't vibrate. Whether a layer could be grown, or would relax its strain, separate or take another structure, is untested. Each bulk layer keeps a centre of inversion, so a ferroelectric is calculated unpolarised. The superlattice's free planes can polarise. In five junctions with a titanate, barring their moves in the plane changed the r²SCAN line-up by up to 0.05 eV. Relaxed in the DFT code's r²SCAN, eleven alloys' lattice constants lay from 0.1% below to 0.8% above the interpolated ones, so an alloy's strains can be out by that much. Two B cations in equal amounts are in rock-salt order, whose gap may be far from a random alloy's. The layers share an AO plane at one interface and a BO₂ plane at the other, and the barriers are the mean of the two. Those planes leave no charge even where the cations' valences differ, so any electron gas is left out.", "definitions": "The barrier for electrons is the second layer's conduction edge less the first's, and that for holes is the first's valence edge less the second's. Of the four methods, the last is the result, and the only one that the check against measurements speaks of. The substrate only sets the lattice in the plane. Strain is positive under tension, against a lattice that in an alloy is interpolated linearly between calculated ones.", "barriers_from_the_first_layer_into_the_second_eV": {"r²SCAN": {"electrons": -1.112, "holes": 0.212}, "HSE06": {"electrons": -1.501, "holes": -0.3}, "dielectric-dependent hybrid": {"electrons": -1.587, "holes": -0.435}, "that hybrid with spin–orbit coupling": {"electrons": -2.214, "holes": -0.222}}, "calculated_alignment": "straddling (type I)", "layers": [{"material": "LaAl₀.₂₅Lu₀.₇₅O₃", "is_an_ordered_model_of_an_alloy": true, "strains_along_the_cell_vectors_in_the_plane_percent": [0.43, 0.43], "principal_strains_in_the_plane_percent": [0.43, 0.43], "strain_along_the_growth_percent": 0.41, "mean_bonds_A": {"Al–O": 1.99, "Lu–O": 2.195}, "warning": "The spin–orbit shift of a valence edge with Lu 4f in it is r²SCAN's, and is too large. In LaLuO₃ the DFT code gives 0.21 eV in r²SCAN, and 0.04 eV in the hybrid itself.", "mean_B_O_B_angles_degrees": {"in the plane": 147.3, "across the plane": 145.3}, "electronic_permittivity_r2scan": 4.38, "share_of_exact_exchange": 0.228, "orbitals_of_the_edges_r2scan": {"valence": {"O 2p": 0.677, "Lu 5p": 0.008, "Lu 4f": 0.295, "La 5d": 0.013}, "conduction": {"O 2p": 0.027, "Lu 5d": 0.238, "La 5d": 0.177, "La 4f": 0.548}}, "gap_eV": {"r²SCAN": 4.424, "HSE06": 6.026, "dielectric-dependent hybrid": 6.555, "that hybrid with spin–orbit coupling": 6.353}, "structure_before_relaxing_A": {"symbols": ["O", "O", "O", "O", "O", "O", "O", "O", "O", "O", "O", "O", "Al", "Lu", "Lu", "Lu", "La", "La", "La", "La"], "cell": [[5.802, 0.0, 0.0], [0.0, 5.802, 0.0], [0.0, 0.0, 8.14886]], "positions": [[1.30545, 1.59555, -0.203719], [4.20645, 1.30545, 0.203719], [1.59555, 4.49655, -0.203719], [4.49655, 4.20645, 0.203719], [0.290103, 0.0, 2.037215], [2.610897, 2.901, 2.037215], [1.30545, 1.59555, 4.278149], [4.20645, 1.30545, 3.870711], [1.59555, 4.49655, 4.278149], [4.49655, 4.20645, 3.870711], [-0.290103, 0.0, 6.111645], [3.191103, 2.901, 6.111645], [0.0, 0.0, 0.0], [2.901, 2.901, 0.0], [0.0, 0.0, 4.07443], [2.901, 2.901, 4.07443], [2.901, 0.0, 2.037215], [0.0, 2.901, 2.037215], [2.901, 0.0, 6.111645], [0.0, 2.901, 6.111645]]}, "structure_after_relaxing_A": {"symbols": ["O", "O", "O", "O", "O", "O", "O", "O", "O", "O", "O", "O", "Al", "Lu", "Lu", "Lu", "La", "La", "La", "La"], "cell": [[5.802, 0.0, 0.0], [0.0, 5.802, 0.0], [0.026595, -0.05511, 8.203883]], "positions": [[1.178179, 1.526197, 7.802397], [4.249898, 1.155325, 0.405413], [1.578697, 4.591565, 7.79847], [4.650416, 4.220693, 0.401486], [0.581156, 0.1747, 1.900238], [2.275528, 3.122584, 2.040583], [1.110672, 1.772683, 4.585046], [4.017013, 1.071942, 3.575522], [1.811581, 4.674948, 4.628361], [4.717923, 3.974207, 3.618838], [5.247439, -0.22981, 6.303645], [3.553067, 2.624306, 6.163301], [-0.0, 0.0, -0.0], [2.901, 2.901, -0.0], [0.013297, -0.027555, 4.101942], [2.914297, 2.873445, 4.101942], [2.965735, -0.228459, 1.962321], [-0.045471, 2.627307, 1.966622], [2.86286, 0.173349, 6.241562], [0.072065, 3.119583, 6.237261]]}}, {"material": "La₀.₅Bi₀.₅Ga₀.₅Y₀.₅O₃", "is_an_ordered_model_of_an_alloy": true, "strains_along_the_cell_vectors_in_the_plane_percent": [1.06, 1.06], "principal_strains_in_the_plane_percent": [1.06, 1.06], "strain_along_the_growth_percent": -0.67, "mean_bonds_A": {"Ga–O": 2.026, "Y–O": 2.254}, "mean_B_O_B_angles_degrees": {"in the plane": 145.2, "across the plane": 144.0}, "electronic_permittivity_r2scan": 5.14, "share_of_exact_exchange": 0.195, "orbitals_of_the_edges_r2scan": {"valence": {"O 2p": 0.812, "La 5d": 0.01, "La 4f": 0.01, "Bi 6s": 0.14, "Bi 6p": 0.017}, "conduction": {"O 2s": 0.054, "O 2p": 0.154, "Ga 4s": 0.014, "Ga 4p": 0.016, "Y 4d": 0.102, "La 5d": 0.046, "La 4f": 0.014, "Bi 6s": 0.007, "Bi 6p": 0.587}}, "gap_eV": {"r²SCAN": 3.524, "HSE06": 4.225, "dielectric-dependent hybrid": 4.533, "that hybrid with spin–orbit coupling": 3.918}, "structure_before_relaxing_A": {"symbols": ["O", "O", "O", "O", "O", "O", "O", "O", "O", "O", "O", "O", "Ga", "Y", "Y", "Ga", "La", "Bi", "La", "Bi"], "cell": [[5.802, 0.0, 0.0], [0.0, 5.802, 0.0], [0.0, 0.0, 8.067676]], "positions": [[1.30545, 1.59555, -0.201692], [4.20645, 1.30545, 0.201692], [1.59555, 4.49655, -0.201692], [4.49655, 4.20645, 0.201692], [0.2901, 0.0, 2.016919], [2.6109, 2.901, 2.016919], [1.30545, 1.59555, 4.23553], [4.20645, 1.30545, 3.832146], [1.59555, 4.49655, 4.23553], [4.49655, 4.20645, 3.832146], [-0.2901, 0.0, 6.050757], [3.1911, 2.901, 6.050757], [0.0, 0.0, 0.0], [2.901, 2.901, 0.0], [0.0, 0.0, 4.033838], [2.901, 2.901, 4.033838], [2.901, 0.0, 2.016919], [0.0, 2.901, 2.016919], [2.901, 0.0, 6.050757], [0.0, 2.901, 6.050757]]}, "structure_after_relaxing_A": {"symbols": ["O", "O", "O", "O", "O", "O", "O", "O", "O", "O", "O", "O", "Ga", "Y", "Y", "Ga", "La", "Bi", "La", "Bi"], "cell": [[5.802, 0.0, 0.0], [0.0, 5.802, 0.0], [-0.018519, 0.103749, 8.064717]], "positions": [[1.011078, 1.815199, 7.593094], [4.095243, 1.051774, 0.372221], [1.688238, 4.853975, 7.692496], [4.772403, 4.090551, 0.471623], [0.569774, 0.205261, 1.88502], [2.212201, 3.101451, 2.133081], [1.242793, 1.872925, 4.570233], [3.890459, 1.237743, 3.670996], [1.893022, 4.668007, 4.393721], [4.540688, 4.032824, 3.494484], [5.213707, -0.101512, 6.179697], [3.57128, 2.804298, 5.931636], [-0.0, -0.0, 0.0], [2.901, 2.901, -0.0], [-0.00926, 0.051875, 4.032358], [2.89174, 2.952875, 4.032358], [2.919838, -0.22208, 2.033247], [-0.072524, 2.746577, 1.993857], [2.863643, 0.325829, 6.03147], [0.054005, 3.159172, 6.07086]]}}], "superlattice": {"thicknesses_A": {"La₀.₅Bi₀.₅Ga₀.₅Y₀.₅O₃": 22.2, "LaAl₀.₂₅Lu₀.₇₅O₃": 26.7}, "atoms_held": [1, 3, 6, 8, 11, 14, 17, 20, 23, 26, 29, 31, 34, 36, 39, 42, 45, 48, 51, 53, 56, 59, 63, 66, 70, 73, 76, 79, 82, 85, 89, 92, 95, 98, 102, 105, 108, 111, 115, 118], "structure_before_relaxing_A": {"symbols": ["O", "O", "O", "O", "O", "O", "O", "O", "O", "O", "O", "O", "O", "O", "O", "O", "O", "O", "O", "O", "O", "O", "O", "O", "O", "O", "O", "O", "O", "O", "O", "O", "O", "Ga", "Ga", "Ga", "Y", "Y", "Y", "Y", "Y", "Ga", "Ga", "Ga", "La", "La", "La", "Bi", "Bi", "Bi", "La", "La", "Bi", "Bi", "Bi", "O", "O", "O", "O", "O", "O", "O", "O", "O", "O", "O", "O", "O", "O", "O", "O", "O", "O", "O", "O", "O", "O", "O", "O", "O", "O", "O", "O", "O", "O", "O", "O", "O", "O", "O", "O", "O", "O", "O", "Al", "Al", "Al", "Lu", "Lu", "Lu", "Lu", "Lu", "Lu", "Lu", "Lu", "Lu", "Lu", "La", "La", "La", "La", "La", "La", "La", "La", "La", "La", "La", "La", "La"], "cell": [[5.802, 0.0, 0.0], [0.0, 5.802, 0.0], [0.035506, 0.106202, 48.840592]], "positions": [[1.065104, 1.817652, 48.368969], [1.011078, 1.815199, 7.593094], [0.992559, 1.918948, 15.657811], [4.076724, 1.155523, 8.436938], [4.058205, 1.259272, 16.501655], [1.742264, 4.856428, 48.468371], [1.688238, 4.853975, 7.692496], [1.669719, 4.957724, 15.757213], [4.753884, 4.1943, 8.53634], [4.735365, 4.298049, 16.601057], [0.569774, 0.205261, 1.88502], [0.551255, 0.30901, 9.949737], [0.532736, 0.412759, 18.014454], [2.212201, 3.101451, 2.133081], [2.193682, 3.2052, 10.197798], [2.175163, 3.308949, 18.262515], [1.242793, 1.872925, 4.570233], [1.224274, 1.976674, 12.63495], [1.205755, 2.080423, 20.699667], [3.890459, 1.237743, 3.670996], [3.87194, 1.341492, 11.735713], [3.853421, 1.445241, 19.80043], [1.893022, 4.668007, 4.393721], [1.874503, 4.771756, 12.458438], [1.855984, 4.875505, 20.523155], [4.540688, 4.032824, 3.494484], [4.522169, 4.136573, 11.559201], [4.50365, 4.240322, 19.623918], [5.213707, 5.700488, 6.179697], [5.195188, 5.804237, 14.244414], [3.57128, 2.804298, 5.931636], [3.552761, 2.908047, 13.996353], [3.534242, 3.011796, 22.06107], [0.0, -0.0, 0.0], [5.783481, 0.103749, 8.064717], [5.764962, 0.207498, 16.129434], [2.882481, 3.004749, 8.064717], [2.863962, 3.108498, 16.129434], [5.79274, 0.051875, 4.032358], [5.774221, 0.155624, 12.097075], [5.755702, 0.259373, 20.161792], [2.89174, 2.952875, 4.032358], [2.873221, 3.056624, 12.097075], [2.854702, 3.160373, 20.161792], [2.919838, 5.57992, 2.033247], [2.901319, 5.683669, 10.097964], [2.8828, 5.787418, 18.162681], [5.729476, 2.746577, 1.993857], [5.710957, 2.850326, 10.058574], [5.692438, 2.954075, 18.123291], [2.863643, 0.325829, 6.03147], [2.845124, 0.429578, 14.096187], [0.054005, 3.159172, 6.07086], [0.035486, 3.262921, 14.135577], [0.016967, 3.36667, 22.200294], [1.107306, 1.852839, 23.827456], [1.133901, 1.797729, 32.031339], [1.160496, 1.742619, 40.235222], [4.20562, 1.426857, 24.634355], [4.232215, 1.371747, 32.838238], [4.25881, 1.316637, 41.042121], [4.249898, 1.155325, 0.405413], [1.507824, 4.918207, 23.823529], [1.534419, 4.863097, 32.027412], [1.561014, 4.807987, 40.231295], [4.606138, 4.492225, 24.630428], [4.632733, 4.437115, 32.834311], [4.659328, 4.382005, 41.038194], [4.650416, 4.220693, 0.401486], [0.536878, 0.446232, 26.12918], [0.563473, 0.391122, 34.333063], [0.590068, 0.336012, 42.536946], [2.23125, 3.394116, 26.269525], [2.257845, 3.339006, 34.473408], [2.28444, 3.283896, 42.677291], [1.066394, 2.044215, 28.813988], [1.092989, 1.989105, 37.017871], [1.119584, 1.933995, 45.221754], [3.972735, 1.343474, 27.804464], [3.99933, 1.288364, 36.008347], [4.025925, 1.233254, 44.21223], [1.767303, 4.94648, 28.857303], [1.793898, 4.89137, 37.061186], [1.820493, 4.83626, 45.265069], [4.673645, 4.245739, 27.84778], [4.70024, 4.190629, 36.051663], [4.726835, 4.135519, 44.255546], [5.176566, 0.096832, 22.328704], [5.203161, 5.843722, 30.532587], [5.229756, 5.788612, 38.73647], [5.256351, 5.733502, 46.940353], [3.508789, 2.895838, 30.392243], [3.535384, 2.840728, 38.596126], [3.561979, 2.785618, 46.800009], [5.757722, 0.271532, 24.228942], [5.784317, 0.216422, 32.432825], [5.810912, 0.161312, 40.636708], [2.856722, 3.172532, 24.228942], [2.883317, 3.117422, 32.432825], [2.909912, 3.062312, 40.636708], [2.901, 2.901, -0.0], [5.771019, 0.243977, 28.330884], [5.797614, 0.188867, 36.534767], [5.824209, 0.133757, 44.73865], [2.870019, 3.144977, 28.330884], [2.896614, 3.089867, 36.534767], [2.923209, 3.034757, 44.73865], [2.921457, 5.845073, 26.191263], [2.948052, 5.789963, 34.395146], [2.974647, 5.734853, 42.599029], [5.712251, 2.898839, 26.195564], [5.738846, 2.843729, 34.399447], [5.765441, 2.788619, 42.60333], [2.791987, 0.499991, 22.266621], [2.818582, 0.444881, 30.470504], [2.845177, 0.389771, 38.674387], [2.871772, 0.334661, 46.87827], [0.027787, 3.391115, 30.466203], [0.054382, 3.336005, 38.670086], [0.080977, 3.280895, 46.873969]]}, "structure_after_relaxing_A": {"symbols": ["O", "O", "O", "O", "O", "O", "O", "O", "O", "O", "O", "O", "O", "O", "O", "O", "O", "O", "O", "O", "O", "O", "O", "O", "O", "O", "O", "O", "O", "O", "O", "O", "O", "Ga", "Ga", "Ga", "Y", "Y", "Y", "Y", "Y", "Ga", "Ga", "Ga", "La", "La", "La", "Bi", "Bi", "Bi", "La", "La", "Bi", "Bi", "Bi", "O", "O", "O", "O", "O", "O", "O", "O", "O", "O", "O", "O", "O", "O", "O", "O", "O", "O", "O", "O", "O", "O", "O", "O", "O", "O", "O", "O", "O", "O", "O", "O", "O", "O", "O", "O", "O", "O", "O", "Al", "Al", "Al", "Lu", "Lu", "Lu", "Lu", "Lu", "Lu", "Lu", "Lu", "Lu", "Lu", "La", "La", "La", "La", "La", "La", "La", "La", "La", "La", "La", "La", "La"], "cell": [[5.802, 0.0, 0.0], [0.0, 5.802, 0.0], [0.035506, 0.106202, 48.840592]], "positions": [[1.18837, 1.730651, 48.394243], [1.011078, 1.815199, 7.593094], [0.987903, 1.919607, 15.670197], [4.076724, 1.155523, 8.436938], [4.061702, 1.253334, 16.519265], [1.681668, 4.748207, 48.428744], [1.688238, 4.853975, 7.692496], [1.672369, 4.958231, 15.7688], [4.753884, 4.1943, 8.53634], [4.742274, 4.28869, 16.606644], [0.570209, 0.129612, 1.89069], [0.551255, 0.30901, 9.949737], [0.531173, 0.415823, 18.043957], [2.229874, 3.108625, 2.139772], [2.193682, 3.2052, 10.197798], [2.173362, 3.285819, 18.279537], [1.251975, 1.876838, 4.576537], [1.224274, 1.976674, 12.63495], [1.20715, 2.050924, 20.729508], [3.896997, 1.243395, 3.665162], [3.87194, 1.341492, 11.735713], [3.850154, 1.411469, 19.834806], [1.901864, 4.676239, 4.395909], [1.874503, 4.771756, 12.458438], [1.858935, 4.848763, 20.558893], [4.549214, 4.035237, 3.495431], [4.522169, 4.136573, 11.559201], [4.494844, 4.216878, 19.639404], [5.215565, 5.692751, 6.178871], [5.195188, 5.804237, 14.244414], [3.577578, 2.808163, 5.931412], [3.552761, 2.908047, 13.996353], [3.508307, 2.986482, 22.080501], [0.006892, 0.042453, 0.003149], [5.783481, 0.103749, 8.064717], [5.765501, 0.195167, 16.143555], [2.882481, 3.004749, 8.064717], [2.867964, 3.106114, 16.140089], [5.800346, 0.070439, 4.028228], [5.774221, 0.155624, 12.097075], [5.751835, 0.206253, 20.21177], [2.884377, 2.951862, 4.032764], [2.873221, 3.056624, 12.097075], [2.870115, 3.14085, 20.185858], [2.917826, 5.579138, 2.030155], [2.901319, 5.683669, 10.097964], [2.884939, 5.776987, 18.188291], [5.697378, 2.798683, 1.993203], [5.710957, 2.850326, 10.058574], [5.701047, 2.913785, 18.127454], [2.866053, 0.327827, 6.032415], [2.845124, 0.429578, 14.096187], [0.052728, 3.172671, 6.076397], [0.035486, 3.262921, 14.135577], [0.065043, 3.24721, 22.246631], [1.047297, 1.947669, 23.776774], [1.133901, 1.797729, 32.031339], [1.158234, 1.743242, 40.233462], [4.160819, 1.455254, 24.605778], [4.232215, 1.371747, 32.838238], [4.256811, 1.314916, 41.041868], [4.139306, 1.089049, 0.402282], [1.550945, 4.995168, 23.832404], [1.534419, 4.863097, 32.027412], [1.560676, 4.8074, 40.231466], [4.60245, 4.526698, 24.63087], [4.632733, 4.437115, 32.834311], [4.658442, 4.380959, 41.035753], [4.719677, 4.092776, 0.460859], [0.527151, 0.486217, 26.086664], [0.563473, 0.391122, 34.333063], [0.586867, 0.333922, 42.531697], [2.244191, 3.387449, 26.221553], [2.257845, 3.339006, 34.473408], [2.285587, 3.278556, 42.681132], [1.070782, 2.054307, 28.801358], [1.092989, 1.989105, 37.017871], [1.117905, 1.928412, 45.221775], [3.975076, 1.35578, 27.792625], [3.99933, 1.288364, 36.008347], [4.021089, 1.233666, 44.218481], [1.773019, 4.963793, 28.82584], [1.793898, 4.89137, 37.061186], [1.810838, 4.833297, 45.248706], [4.68312, 4.254779, 27.830301], [4.70024, 4.190629, 36.051663], [4.716853, 4.138764, 44.239867], [5.209731, 0.200667, 22.371422], [5.204564, 5.847726, 30.519607], [5.229756, 5.788612, 38.73647], [5.233847, 5.697649, 46.912315], [3.502224, 2.906168, 30.379596], [3.535384, 2.840728, 38.596126], [3.560672, 2.801346, 46.829613], [5.742439, 0.24432, 24.205224], [5.784317, 0.216422, 32.432825], [5.809398, 0.161814, 40.63422], [2.888126, 3.232159, 24.163559], [2.883317, 3.117422, 32.432825], [2.909294, 3.060462, 40.638246], [2.874482, 2.868791, 0.049501], [5.767707, 0.257653, 28.315937], [5.797614, 0.188867, 36.534767], [5.823602, 0.132284, 44.717492], [2.872064, 3.158369, 28.302864], [2.896614, 3.089867, 36.534767], [2.92331, 3.035404, 44.751465], [2.915068, 5.870122, 26.168812], [2.948052, 5.789963, 34.395146], [2.975301, 5.730029, 42.601725], [5.713856, 2.914252, 26.1619], [5.738846, 2.843729, 34.399447], [5.766492, 2.792384, 42.600006], [2.843387, 0.500524, 22.202382], [2.81353, 0.452421, 30.457414], [2.845177, 0.389771, 38.674387], [2.863114, 0.346105, 46.8628], [0.025424, 3.394313, 30.455883], [0.054382, 3.336005, 38.670086], [0.081492, 3.293098, 46.872893]]}}, "run_times": ["r²SCAN relaxation of a strained layer in the DFT code, 4 runs (20 atoms): 59 to 132 s each on 16 vCPUs (AMD EPYC, Intel Xeon).", "r²SCAN bands and permittivity of a strained layer in the DFT code, 2 runs (20 atoms): 210 to 215 s each on 16 vCPUs (Intel Xeon).", "r²SCAN, HSE06, dielectric-dependent hybrid and spin–orbit levels of a strained layer in the DFT code, 2 runs (20 atoms): 157 to 193 s each on 16 vCPUs (AMD EPYC).", "r²SCAN relaxation of the superlattice (120 atoms): 445 s on 16 vCPUs (Intel Xeon)."]}